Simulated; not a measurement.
{"formula": "BiGeTeO6", "space_group": "P-31c", "property": "orbital make-up of the electronic states", "method": {"name": "r²SCAN, with Löwdin's projections of the states", "program": "our DFT code", "known_error": "In our tests on 61 crystals, our DFT code and VASP agreed within 0.05 eV on a centre and 1 point on a share nine times in ten, but another choice of orbitals often changes a share by 10 to 60% of itself, and typically moves a centre by 0.1 eV, or by 0.3 for an early metal's d and 0.7 for a metal's p."}, "notes": ["Our DFT code projects the states on free atoms' orbitals, made orthogonal by Löwdin's method, and our own script averages over energy, so counts and shares are approximate.", "A shell's centre is the mean energy of the middle 80% of its filled states, over all its element's atoms, and its marks are the means around their 10% and 90% points. Its count includes its share of the bonds, so a formally empty shell has one too.", "What a shell has below the lowest energy that is counted, as in the 2s bands of N, O and F, is left out, so its count can be short.", "Energies are from the valence-band top, and states are counted down to −12 eV, or −17 for Bi 6s, Ge 4s and Te 5s. A shell may have gaps between its marks, so its centre is a mean and needn't be a level. Weight in a distant band can pull a mark far out, and the centre too.", "The shares of the highest filled and the lowest empty state are means over any states that are degenerate with them. Those within 0.3 eV can differ, since a flatter band nearby can outweigh that state.", "The rest of the states lies in shells that aren't named, such as most elements' outer s, or in no orbital, as between the atoms.", "These states are calculated without spin–orbit coupling, which would split Bi 6p and Te 5p.", "The remaining notes are on the crystal's structure and ground state.", "r²SCAN can choose the wrong magnetic order, or give one to a crystal that really has none."], "caution": "The crystal's structure or ground state is in some doubt; see the notes after the results.", "structure": {"cell": {"a": 5.235, "c": 10.003}, "sites": [["Bi", "2b", 0, 0, 0], ["Ge", "2c", "1/3", "2/3", 0.25], ["Te", "2d", "2/3", "1/3", 0.25], ["O", "12i", 0.0214, 0.3797, 0.1421]], "relaxed_in": "r²SCAN", "starting_structure": "a calculated one from the Alexandria database"}, "values": {"filled_shells": {"Bi 6s": {"electrons_per_atom": 1.9, "centre_eV": -10.17, "lower_mark_eV": -12.2, "upper_mark_eV": -2.7}, "Bi 6p": {"electrons_per_atom": 1.2, "centre_eV": -5.85, "lower_mark_eV": -8.2, "upper_mark_eV": -3.3}, "Ge 4s": {"electrons_per_atom": 0.6, "centre_eV": -9.73, "lower_mark_eV": -12.1, "upper_mark_eV": -8.0}, "Ge 4p": {"electrons_per_atom": 0.9, "centre_eV": -6.76, "lower_mark_eV": -8.0, "upper_mark_eV": -5.0}, "Te 5s": {"electrons_per_atom": 1.3, "centre_eV": -9.98, "lower_mark_eV": -12.8, "upper_mark_eV": -0.1}, "Te 5p": {"electrons_per_atom": 1.5, "centre_eV": -7.27, "lower_mark_eV": -8.1, "upper_mark_eV": -5.3}, "O 2p": {"electrons_per_atom": 4.9, "centre_eV": -4.81, "lower_mark_eV": -8.0, "upper_mark_eV": -2.9}}, "shares_within_0.3_eV_of_the_valence_band_top_percent": {"O 2p": 59, "Te 5s": 28, "Bi 6p": 6, "Bi 6s": 1, "the rest": 5}, "shares_within_0.3_eV_of_the_conduction_band_bottom_percent": {"O 2p": 57, "Te 5s": 27, "Bi 6p": 8, "Bi 6s": 1, "Ge 4s": 1, "the rest": 6}, "shares_of_the_highest_filled_state_percent": {"O 2p": 62, "Te 5s": 29, "Bi 6p": 3, "Bi 6s": 1, "the rest": 5}, "shares_of_the_lowest_empty_state_percent": {"O 2p": 48, "Te 5s": 23, "Bi 6p": 12, "Bi 6s": 3, "Ge 4s": 2, "Te 5p": 1, "the rest": 10}}, "ground_state": {"method": "r²SCAN", "program": "our DFT code", "energy_above_hull_meV_per_atom": 152, "magnetic_order": "antiferromagnetic"}, "notes_on_the_results": {"notes": ["The remaining notes are on the crystal's structure and ground state.", "Each spin is spread over several atoms or lies between them. The spin density's absolute value adds up to 1.00 μB per formula unit, and the moments within atomic spheres, without their signs, to 0.76. The state that counts as parallel spins has a net moment of 0.96 μB per formula unit.", "In r²SCAN, a gap as narrow as this crystal's is often half the real one, or less."]}, "run_times": {"this_property": ["Our DFT code, r²SCAN single point with density of states (18 atoms, 147 k-points, 864-point k-mesh for the density of states, spin-polarised): 11 min on 4 vCPUs (Intel Xeon)."]}}